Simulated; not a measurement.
{"formula": "Ca5Sb4", "space_group": "Cmce", "property": "Mössbauer parameters", "of": {"nucleus": "121Sb"}, "method": {"name": "r²SCAN+rVV10", "program": "dft", "known_error": "These runs use's own PAW data, which differ from the ground state's."}, "notes": ["The parameters are for atoms at rest. Velocities are for the γ ray of 37.13 keV. The coupling is eQVzz, for the ground level's tabulated quadrupole moment Q of −543 mb (Stone, IAEA, INDC(NDS)-0833, 2021). A site's number counts its element's sites in the structure's order.", "Spin–orbit coupling is left out, which can move the gradients at and beside Sb. In our tests it moved some heavy elements' by next to nothing, and Bi's in Bi₂Se₃ by over half.", "Where the asymmetry is near 1, the signs and Vzz's axis say little."], "caution": "The crystal's structure or ground state is in some doubt; see the notes after the results.", "structure": {"cell": {"a": 16.176, "b": 8.197, "c": 8.212}, "sites": [["Ca", "4a", 0, 0, 0], ["Ca", "16g", 0.1462, 0.1684, 0.3351], ["Sb", "8d", 0.1987, 0, 0], ["Sb", "8f", 0, 0.1234, 0.6236]], "relaxed_in": "r²SCAN+rVV10", "starting_structure": "a guess, made by putting other elements into another crystal's structure, and relaxing or resizing it with learned potentials"}, "values": {"sites": {"Sb1": {"isomer_shift_mm_per_s": 1.52, "quadrupole_coupling_mm_per_s": 0.69, "Vzz_1e21_V_per_m2": -1.58, "asymmetry": 0.95, "Vzz_axis": "at 25° to its shortest bond (to Ca)"}, "Sb2": {"isomer_shift_mm_per_s": 0.77, "quadrupole_coupling_mm_per_s": -20.7, "Vzz_1e21_V_per_m2": 47.2, "asymmetry": 0.04, "Vzz_axis": "towards a neighbouring Sb"}}, "mean_isomer_shift_mm_per_s": 1.14}, "ground_state": {"method": "r²SCAN+rVV10", "program": "dft", "energy_above_hull_meV_per_atom": 0, "magnetic_order": "none"}, "notes_on_the_results": {"notes": ["By Löwdin's projections in the DFT code, Sb1's valence shell holds 1.57 s and 4.27 p electrons, of which the p orbital along the axis of Vzz holds 1.43 electrons, and the two across it 1.42 each on average; Sb2's valence shell holds 1.60 s and 3.96 p electrons, of which the p orbital along the axis of Vzz holds 0.97 electrons, and the two across it 1.50 each on average. These counts move charge from anions to cations, so they compare only between sites with like neighbours, and to about 0.03 electron. In our tests such counts followed large changes of a gradient, but not always those of about 10%. In a few test crystals an s electron was worth about −19 mm/s of shift, and a p electron +1.", "The isomer shift is against InSb, from the density at the nucleus by a straight line that is fitted to the measured shifts of 16 sites. How well it ranks similar crystals hasn't been tested.", "The remaining notes are on the crystal's structure and ground state.", "The crystal's relaxation began in space group Pnma with 36 atoms in the primitive cell, and ended within 0.03 Å of the higher symmetry of space group Cmce.", "The ground state's bands, in r²SCAN+rVV10, touch or overlap only slightly, and that functional can close a real gap."]}, "run_times": {"this_property": ["r²SCAN+rVV10 single point with electric field gradients (18 atoms, 360 k-points): 3.3 min on 4 vCPUs (Intel Xeon).", "r²SCAN+rVV10 single point with electric field gradients on a coarser k-mesh as a check (18 atoms, 162 k-points): 46 s on 4 vCPUs (Intel Xeon).", "r²SCAN+rVV10 single point (18 atoms, 90 k-points): 11 s on 16 vCPUs (AMD EPYC).", "Together these used 19 vCPU-minutes."]}}